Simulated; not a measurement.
{"formula": "SiC", "space_group": "R3m", "property": "point defect", "of": {"defect": "Al on Si's site", "site": ["Si", "3a", 0, 0, 0.5334]}, "method": {"name": "DD-RSH-CAM supercell at one k-point, with the atoms held where r²SCAN left them after a search in PBEsol, and corrected for its size", "program": "VASP 6.6.1, with our DFT code for the band gap and the permittivities, and pydefect 0.10.1 for the correction", "known_error": "Four deep acceptors' levels were 0.4 to 1.2 eV deeper than measured."}, "notes": ["Charges from +1 to −1 were calculated, in a supercell of 120 atoms whose images lie 10.7 Å apart. There, at one mean-value k-point, away from Γ, VASP relaxed eight defect structures with PBEsol, and then, with r²SCAN, the best at each charge that the defect held. A relaxation stops, often at its first step in the second functional, once it is predicted to gain under 4 meV more in the first or 8 meV in the second, and that gain is counted. One that runs out of steps may have up to 50 meV left. The size correction (after Kumagai and Oba) uses a static permittivity of 9.8 to 10.3 by axis. Of three sites it is on the one that is lowest at a charge of −1, by 0.04 and 0.04 eV in PBEsol. Its other charges were started only there, and on another site its levels may differ. Of the five sites that Si has, only three were calculated.", "The remaining notes are on the crystal's structure and ground state.", "The gap in r²SCAN is typically 20 to 30% too narrow, by our tests."], "caution": "Some of these results are doubtful; see the notes after them.", "values": {"stable_charges": null, "transition_levels": null}, "structure": {"cell": {"a": 3.078, "c": 37.775}, "sites": [["Si", "3a", 0, 0, 0], ["Si", "3a", 0, 0, 0.1334], ["Si", "3a", 0, 0, 0.2668], ["Si", "3a", 0, 0, 0.5334], ["Si", "3a", 0, 0, 0.7334], ["C", "3a", 0, 0, 0.05], ["C", "3a", 0, 0, 0.1833], ["C", "3a", 0, 0, 0.3167], ["C", "3a", 0, 0, 0.5835], ["C", "3a", 0, 0, 0.7835]], "relaxed_in": "r²SCAN", "starting_structure": "a calculated one from the Materials Project"}, "ground_state": {"method": "r²SCAN", "program": "our DFT code", "energy_above_hull_meV_per_atom": 0, "magnetic_order": "none"}, "notes_on_the_results": {"notes": ["VASP then ran DD-RSH-CAM on two of the defect's structures and on the perfect cell, with the atoms held. Those are the states that were stable in r²SCAN or might become so, and the hybrid hasn't tested any other charge. The valence-band top is the perfect cell's highest level, moved by r²SCAN's step from its k-point to the true top, and the gap of 3.1 eV is DD-RSH-CAM's by our DFT code. DD-RSH-CAM's share of exact exchange falls from 100% at short range to 15% at long range, which is the inverse of the crystal's electronic permittivity, and is half way between at 0.3 Å.", "Its levels in DD-RSH-CAM aren't settled, since at a charge of 0 a carrier has a wide orbital, which in so small a cell gains up to 0.3 eV too much by exchange with itself.", "Counting from the valence-band top, the study from r²SCAN's energies, in HSE06's gap of 2.9 eV, has (0/−1) not settled.", "These further numbers aren't settled. By DD-RSH-CAM's own states, at 0 and −1, (0/−1) lies 0.47 eV above the valence-band top. The energy of a hole in a wide orbital depends on the cell. At its one k-point, the perfect crystal's highest filled level lies 0.16 eV below the valence-band top, and the hole gains up to 0.25 eV by exchange with itself.", "The remaining notes are on the crystal's structure and ground state.", "Another structure of this formula is level with the crystal within the error of its estimate. The estimate rests on a stored DFT result in VASP's r²SCAN, shifted by a fit to the scale of our DFT code's r²SCAN. Only the shift depends on a structure that a learned potential relaxed."]}, "run_times": {"this_property": ["Our DFT code, r²SCAN DFPT permittivity and Born charges with their ground state (10 atoms, 121 k-points, 256-point k-mesh for the density and further k-points of its own for the field's response): 13 s on 16 vCPUs (AMD EPYC).", "Our DFT code, RPA@r²SCAN dielectric matrix at one q-point with its ground state (10 atoms, 16 k-points, 927 empty bands, 150 eV screening cutoff): 15 s on 16 vCPUs (AMD EPYC).", "Our DFT code, DD-RSH-CAM single point (10 atoms, 121 k-points): 3.4 min on 16 vCPUs (AMD EPYC).", "Our DFT code, DD-RSH-CAM's screened stand-in single point with band energies (10 atoms, 121 k-points, bands at 2 k-points): 3.7 min on 16 vCPUs (AMD EPYC).", "Our DFT code, r²SCAN single point (10 atoms, 121 k-points): 5 s on 4 vCPUs (AMD EPYC).", "Our DFT code, HSE06 single point with band energies (10 atoms, 121 k-points, bands at 2 k-points): 2.6 min on 16 vCPUs (AMD EPYC).", "Our DFT code, r²SCAN single point with band energies (10 atoms, 200 k-points, bands at 4 k-points): 7 s on 4 vCPUs (AMD EPYC).", "Our DFT code, r²SCAN DFPT Γ-point phonons, permittivity and Born charges with their ground state (10 atoms, 121 k-points, 256-point k-mesh for the density and further k-points of its own for the field's response): 18 s on 16 vCPUs (AMD EPYC).", "pydefect, finite-size charge corrections, 11 runs: 2 s each on 4 vCPUs, summing to 22 s.", "Its runs, timed or not, include those on the perfect crystal, and the semilocal search for the defect's structures."]}}